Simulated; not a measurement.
{"formula": "Y2Ni3CuSn4", "space_group": "P-4m2", "property": "Mössbauer parameters", "of": {"nucleus": "119Sn"}, "method": {"name": "r²SCAN", "program": "dft", "known_error": "In our tests its isomer shifts missed 27 measured ones by 0.12 mm/s on average, and its splittings were typically a quarter off, and too large for tin(II)."}, "notes": ["The parameters are for atoms at rest. Velocities are for the γ ray of 23.87 keV. The splitting has the sign of eQVzz, for the excited level's tabulated quadrupole moment Q of −132 mb (Stone, IAEA, INDC(NDS)-0833, 2021). A site's number counts its element's sites in the structure's order.", "The isomer shift is against CaSnO₃ or SnO₂, from the density at the nucleus by a straight line that is fitted to the measured shifts of 27 sites. How well it ranks similar crystals hasn't been tested.", "Spin–orbit coupling is left out, which can move the gradients at and beside Sn. In our tests it moved some heavy elements' by next to nothing, and Bi's in Bi₂Se₃ by over half."], "structure": {"cell": {"a": 4.341, "c": 10.237}, "sites": [["Y", "2g", 0, 0.5, 0.2409], ["Ni", "1a", 0, 0, 0], ["Ni", "2g", 0, 0.5, 0.6284], ["Cu", "1b", 0.5, 0.5, 0], ["Sn", "1c", 0.5, 0.5, 0.5], ["Sn", "1d", 0, 0, 0.5], ["Sn", "2g", 0, 0.5, 0.8688]], "relaxed_in": "r²SCAN", "starting_structure": "a guess, made by putting other elements into a known structure and scaling its cell"}, "values": {"sites": {"Sn1": {"isomer_shift_mm_per_s": 1.6, "quadrupole_splitting_mm_per_s": 0.85, "Vzz_1e21_V_per_m2": -10.3, "asymmetry": 0, "Vzz_axis": "along c"}, "Sn2": {"isomer_shift_mm_per_s": 1.61, "quadrupole_splitting_mm_per_s": 0.87, "Vzz_1e21_V_per_m2": -10.5, "asymmetry": 0, "Vzz_axis": "along c"}, "Sn3": {"isomer_shift_mm_per_s": 1.63, "quadrupole_splitting_mm_per_s": 0.22, "Vzz_1e21_V_per_m2": -2.48, "asymmetry": 0.62, "Vzz_axis": "at right angles to c"}}, "mean_isomer_shift_mm_per_s": 1.62}, "ground_state": {"method": "r²SCAN", "program": "dft", "energy_above_hull_meV_per_atom": 28, "magnetic_order": "none"}, "notes_on_the_results": {"notes": ["By Löwdin's projections, Sn1's valence shell holds 1.36 s and 2.99 p electrons, of which the p orbital along the axis of Vzz holds 1.14 electrons, and the two across it 0.92 each on average; Sn2's valence shell holds 1.37 s and 2.99 p electrons, of which the p orbital along the axis of Vzz holds 1.14 electrons, and the two across it 0.92 each on average; Sn3's valence shell holds 1.42 s and 3.29 p electrons, of which the p orbital along the axis of Vzz holds 1.11 electrons, and the two across it 1.09 each on average. These counts move charge from anions to cations, so they compare only between sites with like neighbours, and to about 0.03 electron. In our tests such counts followed large changes of a gradient, but not always those of about 10%. In a few test crystals an s electron was worth about +3.6 mm/s of shift, and a p electron −0.4."]}, "run_times": {"this_property": ["r²SCAN single point with electric field gradients (10 atoms, 2,048 k-points): 38 s on 16 vCPUs (AMD EPYC).", "r²SCAN single point with electric field gradients (10 atoms, 968 k-points): 63 s on 4 vCPUs (AMD EPYC).", "r²SCAN single point (10 atoms, 486 k-points): 52 s on 4 vCPUs (AMD EPYC).", "Together these used 18 vCPU-minutes."]}}